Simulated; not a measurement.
{"formula": "CsRbCuF4", "space_group": "Cmcm", "property": "refractive index and optical absorption", "method": {"name": "r²SCAN by independent particles, moved to HSE06's gap, without excitons, local fields, phonons or spin–orbit coupling", "program": "dft", "known_error": "We have no test on magnets, and in our tests on 54 other crystals with direct gaps over 1.2 eV, it missed the refractive index measured below the gap by 3% on average."}, "notes": ["The onsets share the error of HSE06's gap. In our tests on 44 magnetic insulators of 3d metals, HSE06 missed the measured gap, mostly an edge of absorption, by 0.7 eV on average, and was usually too wide.", "The remaining notes are on the crystal's structure and ground state.", "r²SCAN can choose the wrong magnetic order, or give one to a crystal that really has none."], "caution": "Some of these results are doubtful; see the notes after them.", "values": {"refractive_index_at_long_wavelengths": 1.53, "electronic_permittivity": 2.34, "refractive_index_at_589_nm": 1.55, "refractive_index_at_589_nm_by_polarisation": {"along a": 1.56, "along b": 1.52, "along c": 1.56}, "birefringence_at_long_wavelengths": 0.044, "birefringence_at_589_nm": 0.066, "abbe_number": 34, "onset_of_direct_absorption_at_1_per_μm_eV": 4.08, "onset_above_band_gap_eV": 0.36, "onset_of_direct_absorption_at_10_per_μm_eV": 4.16, "direct_absorption_at_589_nm_per_μm": 0, "efficiency_of_an_ideal_solar_cell_0.5_μm_thick_by_direct_absorption_percent": 0.0}, "structure": {"cell": {"a": 6.045, "b": 13.768, "c": 6.048}, "sites": [["Cs", "4c", 0, 0.1003, 0.25], ["Rb", "4c", 0, 0.3856, 0.25], ["Cu", "4c", 0, 0.7475, 0.25], ["F", "4c", 0, 0.6096, 0.25], ["F", "4c", 0, 0.8843, 0.25], ["F", "8d", 0.25, 0.25, 0]], "relaxed_in": "r²SCAN", "starting_structure": "a calculated one from the Alexandria database"}, "ground_state": {"method": "r²SCAN", "program": "dft", "energy_above_hull_meV_per_atom": 31, "magnetic_order": "antiferromagnetic"}, "notes_on_the_results": {"notes": ["Every transition is moved up by 3.01 eV, which makes the least direct gap 3.72 eV, as in HSE06. That is also its band gap.", "The transition across r²SCAN's least direct gap is forbidden or nearly so: its Kane energy 2|p|²/m is under 0.01 eV. No transition at that point up to 3.0 eV higher has a mean Kane energy of 1 eV.", "Direct absorption that is under 1 per μm, but can still matter in a thick piece, begins at the least direct gap of 3.72 eV.", "Some polarisation reaches 1 per μm at 4.07 eV, and each has done so by 6.00 eV. But they don't all reach it at once until 6.88 eV. By axis, it is first reached at 4.08 eV along a, 6.00 eV along b and 4.08 eV along c.", "Up to 11 eV, the mean ε₂, smoothed by 0.1 eV, has peaks of 1.5 at 4.3 eV, 0.82 at 5.2 eV, 0.30 at 7.0 eV and 1.1 at 8.5 eV.", "The shift exceeds the gap that it corrects, so the strength of the absorption near the edge is uncertain. Where that absorption is strong, the index is uncertain too, even at long wavelengths. In a magnet one shift for all transitions is crude, and those within an ion's own shell, which colour many such crystals, are missing. Its magnetic order, with its orbitals, has less symmetry than the given structure, and so adds to any difference between polarisations. Domains, or warmth, would average that part out.", "The order of its spins splits polarisations that the given structure makes alike, so the spread of the onsets is unsure, and the birefringence may owe something to that order.", "The remaining notes are on the crystal's structure and ground state.", "In its magnetic order, a distortion strains the crystal by up to 0.6%, which is averaged out in the structure that is given.", "Without a U, the gap in r²SCAN of a compound with moments on an open d shell can be several times too narrow."]}, "run_times": {"this_property": ["HSE06 single point with band energies (28 atoms, 18 k-points, bands at 6 k-points, spin-polarised): 58 s on 32 vCPUs (Intel Xeon).", "r²SCAN single point with independent-particle optics (28 atoms, 192 k-points, 230 bands, k·p interpolation between the k-points, spin-polarised): 5.0 min on 16 vCPUs (Intel Xeon).", "r²SCAN single point with independent-particle optics (28 atoms, 192 k-points, 1 k-point for the optics, 38 empty bands, spin-polarised): 2.9 min on 16 vCPUs (Intel Xeon).", "Together these used 2.6 vCPU-hours."]}}